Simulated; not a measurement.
{"formula": "Ba3HfF10", "space_group": "Cmcm", "property": "point defect", "of": {"defect": "Hf on Ba's site", "site": ["Ba", "4c", 0, 0.1117, 0.25]}, "method": {"name": "r²SCAN supercell at one k-point, searched from several starting structures in PBEsol, relaxed in VASP, given its energies by single points in our DFT code, corrected for its size, and set against HSE06's band edges", "program": "VASP 6.6.1 for the supercells' structures, with our DFT code for their energies, our DFT code for the band edges and the permittivity, our DFT code for the search for higher spins, and pydefect 0.10.1 for the correction", "known_error": "This sort of defect wasn't checked systematically, but donors' levels deeper than 0.1 eV were 0.4 eV from measured ones on average, and anion vacancies' 0.6 eV; formation energies were 0.5 eV off for Schottky and Frenkel pairs, nearly all in halides, and a like calculation of neutral oxygen vacancies was 0.8 eV off. All those tests but the oxygen vacancies' had VASP's energies for the supercells, and not our DFT code's. For those energies the cells weren't relaxed again in our DFT code, which would usually change the energies only slightly. A capture's relaxation and emission peak are more sensitive to that."}, "notes": ["The remaining notes are on the crystal's structure and ground state.", "The gap of a halide in r²SCAN is typically 25 to 35% too narrow, by our tests."], "caution": "Some of these results are doubtful; see the notes after them.", "structure": {"cell": {"a": 10.964, "b": 13.302, "c": 6.084}, "sites": [["Ba", "4c", 0, 0.1117, 0.25], ["Ba", "8g", 0.2133, 0.3884, 0.25], ["Hf", "4c", 0, 0.68, 0.25], ["F", "8e", 0.1387, 0, 0], ["F", "8f", 0, 0.3976, 0.0394], ["F", "8g", 0.1621, 0.5961, 0.25], ["F", "16h", 0.1165, 0.2315, 0.5412]], "relaxed_in": "r²SCAN", "starting_structure": "a guess, made by putting other elements into another crystal's structure, and relaxing or resizing it with learned potentials"}, "values": {"host_band_gap_eV": 8.95, "stable_charges": [2, 0, -1, -2], "transition_levels": [{"charges": "+2/0", "above_valence_band_eV": 7.27, "below_conduction_band_eV": 1.68}, {"charges": "0/-1", "above_valence_band_eV": 8.07, "below_conduction_band_eV": 0.89}, {"charges": "-1/-2", "above_valence_band_eV": 8.24, "below_conduction_band_eV": 0.71}], "formation_energy_with_fermi_level_at_valence_band_top_eV": {"+2": -11.35, "+1": -3.76, "0": 3.19, "-1": 11.25, "-2": 19.5}, "formation_energy_with_fermi_level_in_mid_gap_eV": -2.4, "growth_for_these_energies": {"favours_the_defect": "most", "chemical_potentials_from_elements_at_0_K_eV": {"Hf": 0.0, "Ba": -1.83}, "in_equilibrium_with": ["elemental Hf", "solid BaF₂ from the Materials Project", "solid Ba₂HfF₈ (structure by analogy)"]}, "opposite_growth": {"chemical_potentials_from_elements_at_0_K_eV": {"Hf": -17.09, "Ba": -10.37}, "in_equilibrium_with": ["F₂ gas at 1000 K and 1 bar", "solid BaF₂ from the Materials Project", "solid Ba₂HfF₈ (structure by analogy)"], "adds_to_formation_energy_eV": 8.54}, "unpaired_electrons": {"+2": 0, "0": 0, "-1": 1, "-2": 2}, "capture_of_a_carrier": {"charge_before": 0, "captures": "hole", "zero_phonon_line_eV": 6.95, "relaxation_energy_eV": 1.9, "mean_phonon_energy_meV": 30, "huang_rhys_factor": null, "classical_barrier_to_nonradiative_capture_eV": null, "emission_peak_if_radiative_eV": 5.06, "emission_width_at_300_K_eV": 0.78}}, "ground_state": {"method": "r²SCAN", "program": "our DFT code", "energy_above_hull_meV_per_atom": 4, "magnetic_order": "none"}, "notes_on_the_results": {"notes": ["Charges from +2 to −2 were calculated, in a supercell of 56 atoms whose images lie 10.6 Å apart. There, at one mean-value k-point, away from Γ, VASP relaxed 23 defect structures with PBEsol, and then, with r²SCAN, the best at each charge that the defect held. A relaxation stops, often at its first step in the second functional, once it is predicted to gain under 4 meV more in the first or 8 meV in the second, and that gain is counted. One that runs out of steps may have up to 50 meV left. The size correction (after Kumagai and Oba) uses a static permittivity of 8.1 to 13.9 by axis. Of two sites it is on the one that is lowest at a charge of +2, by 0.89 eV in PBEsol. Its other charges were started only there, and on another site its levels may differ.", "Aligned by the mean electrostatic potential, HSE06's valence-band top lies 1.06 eV below r²SCAN's, and its conduction-band bottom 0.57 eV above r²SCAN's, whose gap is 7.33 eV with the supercell's settings. These values leave out spin–orbit coupling, which hardly changes the ground state's gap. Unless it is said below, a deep level stays put while those edges move, so its depth changes by that edge's shift.", "The formation energies and levels are from single points in our DFT code with r²SCAN, at the same k-point, on the structures that VASP relaxed: the perfect cell's and the defect's at charges of +2, +1, 0, −1 and −2. The elements' energies are our DFT code's too, as the chemical potentials are. The structures, the spins, the orbitals that decide which states count and the relaxation that follows a capture are VASP's. So are r²SCAN's own gap and band edges above, and the energy by which the perfect crystal traps a carrier, which therefore compares only roughly with the energies here.", "The level (+2/0) takes more than one electron at once (negative U), and there the charge +1 lies 0.32 eV higher.", "At a charge of +2, it has 7 F at 1.97 to 2.31 Å, where Ba had 8 F at 2.61 to 2.70 Å (of which 1 F is now 3.17 Å away), and lies 0.3 Å off the site, and 3 F atoms have moved 0.9 to 1.1 Å towards the defect's site. At a charge of 0, it has 4 F at 2.01 Å, where Ba had 8 F at 2.61 to 2.70 Å (of which 4 F are now 3.53 Å away), and lies 1.0 Å off the site. At a charge of −1, with one unpaired electron and 75% of the atoms' spin on one Hf, it has 4 F at 2.06 to 2.15 Å, where Ba had 8 F at 2.61 to 2.70 Å (of which 4 F are now 3.37 to 3.62 Å away), and lies 0.9 Å off the site, and one F atom has moved 1.7 Å off its site. At a charge of −2, with two unpaired electrons and 80% of the atoms' spin on two Hf, it has 4 F at 2.05 to 2.15 Å, where Ba had 8 F at 2.61 to 2.70 Å (of which 4 F are now 3.35 to 3.67 Å away), and lies 1.0 Å off the site, and one F atom has moved 1.6 Å off its site.", "These energies put the crystal 4 meV per atom above its competing phases of other formulas, which is within the functional's error, so it is taken as level with them, which narrows the chemical potentials' range or fixes them.", "Where a closed shell's last filled and first empty orbitals lay close in energy and were at least partly localised, our DFT code relaxed it in r²SCAN both without spin and as a triplet. For the charge of −2, where they lay 0.60 eV apart, the triplet was then relaxed in VASP too, and there it lies 0.34 eV lower than the closed shell, and so takes its place. No state with opposed spins and no net moment was sought.", "At a charge of 0 the defect can capture a hole from the valence-band top, which frees 6.95 eV. The atoms then move, by 16.2 amu^½ Å in mass-weighted distance, and give 1.90 eV to phonons, so the emission peaks at 5.06 eV. Of that relaxation, 0.86 eV is the correction for the cell's size, mostly for the ions' polarisation beyond it. The motion and its forces are only those within the cell. By the forces that set off that motion, the phonons' mean energy is 30 meV. That makes the band 0.56 eV wide at half its height in the cold, and 0.78 eV at 300 K. The classical barrier to capture and the Huang–Rhys factor are too sensitive to the small forces that were left on the initial structure to be given. Any error in HSE06's gap passes into these energies. This capture is at the level (+1/0), 6.95 eV above the valence-band top and 2.00 eV below the conduction-band bottom. That isn't among the levels above, since the state at a charge of +1 misses being stable by 0.32 eV where it comes nearest. In that state, with one unpaired electron and 88% of the atoms' spin on one Hf, it has 7 F at 2.04 to 2.41 Å, where Ba had 8 F at 2.61 to 2.70 Å (of which 1 F is now 3.09 Å away), and 3 F atoms have moved 0.8 to 1.0 Å towards the defect's site. Stiff modes rule the phonons' mean energy, and far softer ones the atoms' motion, so a Huang–Rhys factor made from that energy couldn't be trusted. This isn't the light of a transition within Hf's own d or f shells, which wasn't calculated. The hole is taken from its band's edge, though by this method it first traps itself in this crystal, by 1.91 eV, which would lower the zero-phonon line by as much. In our tests in GaN, this method's emission peaks were 0.15 to 0.9 eV too low.", "At a charge of 0 at least one starting structure didn't settle, or rearranged the whole cell, and is left out. Where Hf has a partly filled d or f shell, its levels are less sure, since r²SCAN misplaces such a shell.", "F₂ is taken as no richer than at 1000 K and 1 bar, and all else is at 0 K. With the Fermi level less than 5.68 eV above the valence-band top its energy is below zero, so it would form until it had pushed the Fermi level back.", "By this method, the last electron at a charge of −1 and −2 is bound hardly more deeply, if at all, than one that traps itself in the perfect crystal, which gains 1.39 eV with its self-interaction avoided. So it may belong or pass to the host, and those charges may not be stable. The charge −1 is stable by only 0.09 eV, which is within this method's error, so it may not be stable at all. Each charge's spin was chosen at a k-point that splits degenerate levels, and in PBEsol unless another came close there or a triplet was run as above, so a higher one may be the true one. Only the nearest neighbours are listed, so longer bonds may be left out. HSE06 often makes so wide a gap too narrow, by a few tenths of an eV or, in the widest, by over 2 eV, so levels may lie further from one edge or both than is given, and one just inside the true gap may be missed. The edges' error also passes into the formation energies of charged states, and of those with a shallow or localised carrier."]}, "run_times": {"this_property": ["Our DFT code, r²SCAN single point (28 atoms, 24 k-points): 13 s on 4 vCPUs (AMD EPYC).", "Our DFT code, HSE06 single point with band energies (28 atoms, 3×3×3 k-mesh, bands at 1 k-point): 2.8 min on 16 vCPUs (AMD EPYC).", "Our DFT code, r²SCAN single point with band energies (28 atoms, 54 k-points, bands at 4 k-points): 26 s on 4 vCPUs (AMD EPYC).", "Our DFT code, r²SCAN DFPT Γ-point phonons, permittivity and Born charges with their ground state (28 atoms, 24 k-points, further k-points of its own for the field's response): 64 s on 16 vCPUs (AMD EPYC).", "pydefect, finite-size charge corrections, 26 runs: 2 to 3 s each on 4 vCPUs, summing to 62 s.", "Our DFT code, r²SCAN relaxation of a supercell's atoms, to compare its spins, 2 runs (56 atoms, 1 k-point): 1.7 min (4 steps) and 14 min (spin-polarised, 12 steps) on 4 vCPUs (Intel Xeon).", "Our DFT code, r²SCAN single point, 6 runs (56 atoms, 1 k-point): from 15 s to 44 s (spin-polarised, charged cell) on 4 vCPUs (Intel Xeon), summing to 2.8 min.", "Its runs, timed or not, include those on the perfect crystal, and any on an element, but not those behind its hull of competing phases."]}}